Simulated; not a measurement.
{"formula": "Sr2Ca5Ni2", "space_group": "Cmce", "property": "electric field gradients and quadrupole couplings", "method": {"name": "r²SCAN", "program": "our DFT code", "known_error": "These runs use our DFT code's usual PAW data, as the ground state did."}, "notes": ["The gradients are for atoms at rest. Vzz is the tensor's principal value of largest size. A coupling is the size of eQVzz/h, for the isotope's tabulated quadrupole moment Q (Stone, IAEA, INDC(NDS)-0833, 2021). A site's number counts its element's sites in the structure's order.", "The gradients are those of the magnetic state, whose order, uneven filling of the orbitals or slight distortion can give a site a gradient or an asymmetry that the structure's symmetry forbids. Where it makes a site's atoms differ, the largest is given. An NQR line leaves out the hyperfine field of that order, which would split it."], "caution": "Some of these results are doubtful; see the notes after them.", "values": {"sites": {"Sr": {"Vzz_1e21_V_per_m2": -2.05, "asymmetry": 0.2, "isotope": "87Sr", "quadrupole_coupling_size_MHz": 15.1, "highest_NQR_line_MHz": 2.51}, "Ca1": {"Vzz_1e21_V_per_m2": 2.7, "asymmetry": 0.05, "Vzz_axis": "along a", "isotope": "43Ca", "quadrupole_coupling_size_MHz": 2.67, "highest_NQR_line_MHz": 0.571}, "Ca2": {"Vzz_1e21_V_per_m2": -1.44, "asymmetry": 0.93, "Vzz_axis": "at 25° to its shortest bond (to Ni)", "isotope": "43Ca", "quadrupole_coupling_size_MHz": 1.42, "highest_NQR_line_MHz": 0.276}, "Ni": {"Vzz_1e21_V_per_m2": -0.7, "asymmetry": 0.3, "isotope": "61Ni", "quadrupole_coupling_size_MHz": 2.75, "highest_NQR_line_MHz": 1.39}}}, "structure": {"cell": {"a": 21.494, "b": 7.687, "c": 7.7}, "sites": [["Sr", "8d", 0.2277, 0, 0], ["Ca", "4a", 0, 0, 0], ["Ca", "16g", 0.0916, 0.1718, 0.3287], ["Ni", "8f", 0, 0.1076, 0.6075]], "relaxed_in": "r²SCAN", "starting_structure": "a calculated one from the Alexandria database"}, "ground_state": {"method": "r²SCAN", "program": "our DFT code", "energy_above_hull_meV_per_atom": 57, "magnetic_order": "antiferromagnetic"}, "notes_on_the_results": {"notes": ["The gradient at Ni is less sure than the known error says. In our repeats of gradients over 0.3 × 10²¹ V/m² that passed our other checks, our DFT code's and VASP's sizes differed by over a quarter at 17 of 48 sites of Ni, against 4% of the sites of most other elements.", "At Sr and Ni, a coarser mesh of k-points may change the gradient by up to a quarter, or by 0.04 × 10²¹ V/m² where it is small.", "Where the asymmetry is near 1, Vzz's sign and axis say little.", "The remaining notes are on the crystal's structure and ground state.", "Only some starts reach its moments, and DFT often gives such a metal moments that the real one lacks, so this one's may not be real."]}, "run_times": {"this_property": ["Our DFT code, r²SCAN single point with electric field gradients (18 atoms, 288 k-points, spin-polarised): 18 min on 16 vCPUs (Intel Xeon).", "Our DFT code, r²SCAN single point with electric field gradients on a coarser k-mesh as a check (18 atoms, 160 k-points, spin-polarised): 4.8 min on 16 vCPUs (Intel Xeon).", "Together these used 6.0 vCPU-hours."]}}